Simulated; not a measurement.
{"material": "amorphous Mg₀.₈Sn₀.₂O₁.₂ on GaN", "family": "amorphous insulators on GaN and silicon carbide", "design": {"channel": "GaN", "host": "Mg", "guest": "Sn", "share": 0.2, "nitrogen": 0}, "what": "band alignment of amorphous Mg₀.₈Sn₀.₂O₁.₂ on GaN(0001)", "method": "The line-up is the mean of 4 stacks in r²SCAN, and the insulator's edges are the median of 5 vibrating cells in dielectric-dependent PBE0. All were quenched with the learned potential PET-MAD. The channel's edges are HSE06's, with spin–orbit coupling. The code is our DFT code, but for the channel's lattice and spin–orbit shift and the permittivity, which are VASP's. The interfaces are abrupt, with no interlayer. A stack has a gap if r²SCAN gives it over 0.3 eV at its one k-point. The others are averaged in, and the barriers are unsound if they are the majority. VASP is version 6.6.1, in our patched build r9 for the channel, and its unpatched build for the permittivity. Stacks and cells of the glass are tested by their structures, with limits of our own, and those that fail are left out of the means. A stack fails if no chain of bonds leads through its insulator, if it holds a molecule of N₂, or if it partly crystallised. A cell of the glass fails for either of the last two reasons, and also counts as partly crystallised if neighbouring cations' bond-order vectors q₆ overlap by over 0.5 on average. One with a bond between two anions is also run in r²SCAN on 2×2×2 k-points, and fails unless it has a gap of at least 0.5 eV there. Any that fail several tests are counted under only one. The method's own check against measurements was made without these tests. The optical permittivity is from r²SCAN in VASP.", "check_against_measurements": {"summary": "Barriers for holes were compared with 18 photoemission values from three groups, mostly of simple oxides on GaN. A change of insulator within one group's values was 0.63 eV off, against 1.03 eV for predicting no change, but among the metal oxides alone it was hardly better than predicting no change. Barriers for electrons failed the same check (1.6 eV off, no better than no change), and oxynitrides, the interface's own dipole and the other properties are unchecked.", "properties": {"barrier for holes": {"bar": "missed, with an error in a change of 0.63 eV, where 0.5 was allowed and predicting no change gives 1.03", "least_change_taken_as_resolved": "0.65 eV"}}, "failed": {"barrier for electrons": "an error in a change of 1.63 eV, against a bar of 0.50 and 1.60 for predicting no change"}}, "known_limit": "Against 12 measured cases on GaN and SiC, ten of this method's conduction edges were within about 0.8 eV, as often high as low. MgO's was about 3 eV too low, and that of an oxide of Al and Ti 1.5 eV too high. So a change in the barrier for electrons between insulators was no better than predicting none.", "caveats": ["By our own rule, a cell is partly crystallised if its cations' strongest Bragg peak is over half a perfect crystal's. Glassy ones have 0.15 to 0.4 of it, and some lie between.", "The hybrid's gaps of these glasses can miss those of real films by about 2 eV either way. Silica's is 9.9 eV against a measured 8.9 (Afanas'ev and Stesmans, 2000), and MgO's barriers on GaN are 2.3 eV for holes and 0.1 for electrons, against a measured 1.2 and 2.8 (Supardan and colleagues, 2019)."], "percent_of_stacks_with_a_gap": null, "channel_gap_ev": 3.154, "values": {"electron_barrier_ev": null, "hole_barrier_ev": null, "insulator_gap_ev": 4.796, "density_g_cm3": 3.964, "optical_permittivity": 3.185}, "standard_errors_of_sampling": {"electron_barrier_ev": null, "hole_barrier_ev": null, "insulator_gap_ev": 0.083, "density_g_cm3": 0.033, "optical_permittivity": 0.014}, "tests_of_the_structures": {"stacks": {"calculated": 10, "passed": 4, "partly_crystallised": 6}, "cells_of_the_glass": {"calculated": 6, "passed": 5, "partly_crystallised": 1}}, "definitions": "The barrier for holes is the channel's valence edge less the insulator's, and that for electrons is the insulator's conduction edge less the channel's. By our own rule, the glass's valence edge passes over one filled level for every 20 anions, which in oxides usually puts it 0.2 to 0.7 eV under the highest, and with nitrogen can put it further. Its conduction edge passes over up to as many empty levels that are spread over fewer than ten atoms.", "notes_on_the_results": {"why_null": "On GaN, this method put the conduction edge about 3 eV too low for MgO, and 1.5 eV too high for an oxide of Al and Ti, so it gives no barrier for electrons for insulators like those. Values of percent_of_stacks_with_a_gap and hole_barrier_ev that aren't known to be sound are left out."}, "run_times": ["r²SCAN and HSE06 on the channel's crystal in our DFT code (4 atoms): 11 s on 16 vCPUs (Intel Xeon).", "melt, quench and vibrations of the glass with PET-MAD, 6 runs (121 atoms): 2,521 to 2,920 s each on 4 vCPUs (AMD EPYC).", "r²SCAN relaxation of the glass in our DFT code, 6 runs (121 atoms): 97 to 384 s each on 16 vCPUs (AMD EPYC, Intel Xeon).", "levels of the glass in our DFT code, once with HSE06 and twice with dielectric-dependent PBE0, 6 runs (121 atoms): 263 to 393 s each on 16 vCPUs (AMD EPYC).", "melt and quench of the insulator on the channel with PET-MAD, 10 runs (309 atoms): 650 to 1,788 s each on 16 vCPUs (AMD EPYC, Intel Xeon).", "r²SCAN relaxation of the stack in our DFT code, 10 runs (399 atoms): 354 to 1,580 s each on 16 vCPUs (AMD EPYC, Intel Xeon)."]}